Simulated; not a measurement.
{"formula": "Zr3Zn2Ga", "space_group": "Cmmm", "property": "orbital make-up of the electronic states", "method": {"name": "r²SCAN, with Löwdin's projections of the states", "program": "our DFT code", "known_error": "In our tests on 61 crystals, our DFT code and VASP agreed within 0.05 eV on a centre and 1 point on a share nine times in ten, but another choice of orbitals often changes a share by 10 to 60% of itself, and typically moves a centre by 0.1 eV, or by 0.3 for an early metal's d and 0.7 for a metal's p."}, "notes": ["Our DFT code projects the states on free atoms' orbitals, made orthogonal by Löwdin's method, and our own script averages over energy, so counts and shares are approximate.", "A shell's centre is the mean energy of the middle 80% of its filled states, over all its element's atoms, and its marks are the means around their 10% and 90% points. Its count includes its share of the bonds, so a formally empty shell has one too.", "In our tests against measurement (in arXiv:1505.05245 and arXiv:2007.11150), r²SCAN put the d states of Zn and Cd 1.6 to 3.2 eV too high.", "Energies are from the Fermi level, and states are counted down to −17 eV. A shell may have gaps between its marks, so its centre is a mean and needn't be a level. Weight in a distant band can pull a mark far out, and the centre too.", "Densities of states are of both spins, and are converged to about 5%, except beside narrow peaks and in dips. Those at the Fermi level are averaged over about 0.1 eV, so beside a steep edge they take in its tail.", "The rest of the states lies in shells that aren't named, such as most elements' outer s, or in no orbital, as between the atoms. Most metals' empty p shells aren't projected on, so their neighbours' counts and shares take in part of that weight."], "values": {"filled_shells": {"Zr 4d": {"electrons_per_atom": 3.4, "centre_eV": -1.75, "lower_mark_eV": -5.2, "upper_mark_eV": -0.4}, "Zn 3d": {"electrons_per_atom": 9.9, "centre_eV": -7.3, "lower_mark_eV": -7.5, "upper_mark_eV": -7.1}, "Ga 4s": {"electrons_per_atom": 1.2, "centre_eV": -6.78, "lower_mark_eV": -8.1, "upper_mark_eV": -4.1}, "Ga 4p": {"electrons_per_atom": 2.6, "centre_eV": -2.47, "lower_mark_eV": -5.4, "upper_mark_eV": -0.8}}, "states_at_the_fermi_level_per_eV_per_atom": 0.61, "mean_states_per_eV_per_atom_in_ranges_from_the_fermi_level": {"−1.5 to 0 eV": 0.77, "−0.3 to 0 eV": 0.55, "0 to 0.3 eV": 0.69, "0 to 1.5 eV": 0.54}, "shares_at_the_fermi_level_percent": {"Zr 4d": 82, "Ga 4p": 7, "Zn 3d": 1, "the rest": 10}, "states_at_the_fermi_level_per_eV_per_atom_of_its_element": {"Zr 4d": 1.0, "Zn 3d": 0.01, "Ga 4s": 0.012, "Ga 4p": 0.26}}, "structure": {"cell": {"a": 4.391, "b": 13.213, "c": 3.814}, "sites": [["Zr", "2a", 0, 0, 0], ["Zr", "4i", 0, 0.3341, 0], ["Zn", "4j", 0, 0.1705, 0.5], ["Ga", "2c", 0.5, 0, 0.5]], "relaxed_in": "r²SCAN", "starting_structure": "a calculated one from the Alexandria database"}, "ground_state": {"method": "r²SCAN", "program": "our DFT code", "energy_above_hull_meV_per_atom": 58, "magnetic_order": "none"}, "notes_on_the_results": {"notes": ["Within 1.5 eV of the Fermi level the density of states, per eV and atom and averaged over about 0.1 eV, is highest (1.09) at −0.75 eV. It stays above half of that from −2.48 to −0.18 eV, which reaches beyond those 1.5 eV. Within 1.5 eV of the Fermi level it is lowest (0.41) at +1.10 eV."]}, "run_times": {"this_property": ["Our DFT code, r²SCAN single point with density of states (6 atoms, 9×9×9 k-mesh, 4,352-point k-mesh for the density of states): 21 s on 16 vCPUs (AMD EPYC)."]}}